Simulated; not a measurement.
{"formula": "Eu(NO3)(OH)2", "space_group": "P2_1", "property": "refractive index and optical absorption", "method": {"name": "r²SCAN+rVV10 by independent particles, moved to HSE06's gap, without excitons, local fields, phonons or spin–orbit coupling", "program": "dft", "known_error": "We have no test on magnets, and in our tests on 54 other crystals with direct gaps over 1.2 eV, it missed the refractive index measured below the gap by 3% on average."}, "notes": ["Spin–orbit coupling, which is left out, splits a partly filled f shell, and may change the gap and this spectrum markedly.", "The onsets share the error of HSE06's gap. We have no test on trivalent europium, whose empty 4f level may set the gap, and in our tests on three chalcogenides of divalent europium, whose gaps start from 4f levels, HSE06 was 1 to 1.5 eV narrower than the measured gap.", "The remaining notes are on the crystal's structure and ground state.", "r²SCAN puts Eu's filled 4f levels too high, which narrows the gap of a compound of divalent Eu or closes it, and its volume can be 5% too small. It also binds trivalent Eu too weakly, by about 0.6 eV for each Eu atom beyond its usual error, in our test against measurement.", "Beside the open 4f shell of trivalent Ce, Eu or Yb, the gap in r²SCAN+rVV10 usually opens at the 4f levels, and was 4 to 8 times too narrow in our tests on five oxides.", "r²SCAN+rVV10 can choose the wrong magnetic order, or give one to a crystal that really has none."], "caution": "Some of these results are doubtful; see the notes after them.", "values": {"refractive_index_at_long_wavelengths": 1.76, "electronic_permittivity": 3.11, "refractive_index_at_589_nm": 1.8, "refractive_index_at_589_nm_by_polarisation": {"nearly perpendicular to the bc plane": 1.72, "along b": 1.82, "at 5° from c": 1.84}, "birefringence_at_long_wavelengths": 0.117, "birefringence_at_589_nm": 0.12, "abbe_number": 27, "onset_of_direct_absorption_at_1_per_μm_eV": 3.56, "onset_above_band_gap_eV": 0.01, "onset_of_direct_absorption_at_10_per_μm_eV": 3.79, "direct_absorption_at_589_nm_per_μm": 0, "efficiency_of_an_ideal_solar_cell_0.5_μm_thick_by_direct_absorption_percent": 1.0}, "structure": {"cell": {"a": 6.224, "b": 3.759, "c": 7.63, "beta": 97.96}, "sites": [["Eu", "2a", 0.2318, 0, 0.4044], ["N", "2a", 0.2818, 0.3843, 0.0643], ["H", "2a", 0.1048, -0.0038, 0.7684], ["H", "2a", 0.3352, 0.4786, 0.6888], ["O", "2a", 0.028, 0.0041, 0.6488], ["O", "2a", 0.1576, 0.1222, 0.0679], ["O", "2a", 0.3161, 0.5226, 0.9261], ["O", "2a", 0.3736, 0.5013, 0.213], ["O", "2a", 0.3748, 0.4939, 0.5706]], "relaxed_in": "r²SCAN+rVV10", "starting_structure": "a guess, made by putting other elements into another crystal's structure, and relaxing or resizing it with learned potentials"}, "ground_state": {"method": "r²SCAN+rVV10", "program": "dft", "energy_above_hull_meV_per_atom": 0, "magnetic_order": "antiferromagnetic", "kind_of_order_is_decided_in_this_method": false}, "notes_on_the_results": {"notes": ["Every transition is moved up by 2.93 eV, which makes the least direct gap 3.56 eV, as in HSE06. That is also its band gap.", "The transition across r²SCAN+rVV10's least direct gap is forbidden or nearly so: its Kane energy 2|p|²/m is under 0.01 eV. No transition at that point up to 3.0 eV higher has a mean Kane energy of 1 eV.", "The polarisations' onsets lie close together: their spread, from where one reaches 1 per μm to where all do, is 0.05 eV.", "Up to 11 eV, the mean ε₂, smoothed by 0.1 eV, has peaks of 1.2 at 3.9 eV, 0.70 at 4.6 eV, 3.1 at 8.1 eV and 3.0 at 8.5 eV.", "The shift exceeds the gap that it corrects, so the strength of the absorption near the edge is uncertain. Where that absorption is strong, the index is uncertain too, even at long wavelengths. In a magnet one shift for all transitions is crude, and those within an ion's own shell, which colour many such crystals, are missing. Local fields would lower the index and the absorption most for light polarised perpendicular to its layers. In our tests on four layered semiconductors, that index less the one within the layers was 0.2 to 0.6 too high, so a large birefringence may be half the real one, and a small one many times too small or of the wrong sign. r²SCAN+rVV10 misplaces the f levels of Eu, so the transitions from or to them are unreliable.", "The remaining notes are on the crystal's structure and ground state.", "Its Eu has a moment of about 6 μB, which marks it as trivalent, or nearly so. The real trivalent ion has no moment in its ground state, since its orbital moment, which is left out here, cancels its spin. r²SCAN+rVV10 also puts its one empty majority-spin 4f level at or just above the Fermi level, which closes any real gap or makes it far too narrow.", "The magnetic order is undecided, since the lowest states are too close to rank with confidence.", "The gap depends on the order: in r²SCAN+rVV10 and on the same k-points, another state, with a net moment of 6.0 μB per formula unit, has a gap that is 0.11 eV narrower."]}, "run_times": {"this_property": ["HSE06 single point with band energies (36 atoms, 30 k-points, bands at 9 k-points, spin-polarised): 1.8 min on 16 vCPUs (AMD EPYC).", "r²SCAN+rVV10 single point with independent-particle optics (36 atoms, 112 k-points, 56-point k-mesh for the optics, 243 bands, k·p interpolation between the k-points, spin-polarised): 1.9 min on 16 vCPUs (AMD EPYC).", "r²SCAN+rVV10 single point with independent-particle optics (36 atoms, 112 k-points, 1 k-point for the optics, 92 empty bands, spin-polarised): 2.6 min on 16 vCPUs (AMD EPYC).", "Together these used 1.7 vCPU-hours."]}}